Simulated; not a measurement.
{"formula": "BaSrZrSnO6", "space_group": "F-43m", "property": "Bader charges", "method": {"name": "r²SCAN, with Bader's analysis of the density", "program": "our DFT code", "known_error": "In our tests on over 100 crystals, our DFT code's and VASP's mean charges of an element differed by 0.01 e in the median, and by about 0.3 e at most, in perchlorates, where our DFT code's match a calculation with all the electrons."}, "notes": ["A Bader charge is not an oxidation state: in a salt it's usually smaller, and in an alloy it also counts how the atoms share the space.", "Our own script averages the atoms' charges, and gives any maximum of the density on a bond between two like atoms of a non-metal or metalloid to those atoms.", "The values leave out spin–orbit coupling.", "The remaining notes are on the crystal's structure and ground state.", "The gap in r²SCAN is typically 20 to 30% too narrow, by our tests."], "values": {"mean_charges_e": {"Ba": 1.58, "Sr": 1.65, "Zr": 2.65, "Sn": 2.58, "O": -1.41}, "mean_basin_volumes_Å3": {"Ba": 21.8, "Sr": 17.4, "Zr": 9.7, "Sn": 9.4, "O": 13.8}}, "structure": {"cell": {"a": 8.27}, "sites": [["Ba", "4a", 0, 0, 0], ["Sr", "4b", 0.5, 0.5, 0.5], ["Zr", "4c", 0.25, 0.25, 0.25], ["Sn", "4d", 0.75, 0.75, 0.75], ["O", "24g", 0.5016, 0.25, 0.25]], "relaxed_in": "r²SCAN", "starting_structure": "a calculated one from the Materials Project"}, "ground_state": {"method": "r²SCAN", "program": "our DFT code", "energy_above_hull_meV_per_atom": 20, "magnetic_order": "none"}, "run_times": {"this_property": ["Our DFT code, r²SCAN single point with Bader charges (10 atoms, 7×7×7 k-mesh): 13 s on 4 vCPUs (AMD EPYC)."]}}